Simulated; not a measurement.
{"formula": "RbY2CuS4", "space_group": "Cmcm", "property": "refractive index and optical absorption", "method": {"name": "r²SCAN by independent particles, moved to HSE06's gap, without excitons, local fields, phonons or spin–orbit coupling", "program": "dft", "known_error": "In our tests on 54 crystals with direct gaps over 1.2 eV, it missed the refractive index measured below the gap by 3% on average, while Abbe numbers were about a quarter too high, and absorption near the edge was often only half the measured."}, "notes": ["The onsets share the error of HSE06's gap. In our tests on 80 compounds of Cu or Ag, HSE06 missed the measured gap by 0.35 eV on average, and was usually too narrow.", "Coordinates of k are in the reciprocal axes of the conventional cell.", "The remaining notes are on the crystal's structure and ground state.", "r²SCAN puts Cu's and Ag's filled d levels too high, so such a compound's gap is typically 0.6 to 1.1 eV too narrow, and can close."], "caution": "Some of these results are doubtful; see the notes after them.", "structure": {"cell": {"a": 3.975, "b": 13.706, "c": 13.747}, "sites": [["Rb", "4c", 0, 0.107, 0.25], ["Y", "8f", 0, 0.3656, 0.0618], ["Cu", "4c", 0, 0.8343, 0.25], ["S", "4a", 0, 0, 0], ["S", "4c", 0, 0.424, 0.25], ["S", "8f", 0, 0.2601, 0.6092]], "relaxed_in": "r²SCAN", "starting_structure": "a calculated one from the Materials Cloud three-dimensional crystals database, as copied in the data set Massive Atomic Diversity"}, "values": {"refractive_index_at_long_wavelengths": 2.34, "electronic_permittivity": 5.48, "refractive_index_at_589_nm": 2.49, "refractive_index_at_589_nm_by_polarisation": {"along a": 2.49, "along b": 2.41, "along c": 2.57}, "birefringence_at_long_wavelengths": 0.128, "birefringence_at_589_nm": 0.16, "abbe_number": null, "onset_of_direct_absorption_at_1_per_μm_eV": 2.56, "onset_above_band_gap_eV": 0.58, "onset_of_direct_absorption_at_10_per_μm_eV": 3.69, "direct_absorption_at_589_nm_per_μm": 0, "efficiency_of_an_ideal_solar_cell_0.5_μm_thick_by_direct_absorption_percent": 9.3}, "ground_state": {"method": "r²SCAN", "program": "dft", "energy_above_hull_meV_per_atom": 0, "magnetic_order": "none"}, "notes_on_the_results": {"notes": ["Every transition is moved up by 0.81 eV, which makes the least direct gap 2.12 eV, as in HSE06. The band gap in HSE06 is 1.98 eV, and without phonons nothing is absorbed between the two.", "The transition across r²SCAN's least direct gap, at the zone-boundary point k = (0, 1, 0), is forbidden or nearly so: its Kane energy 2|p|²/m is under 0.01 eV. The first transition at that point whose mean Kane energy is 1 eV or more lies 2.06 eV higher.", "Direct absorption that is under 1 per μm, but can still matter in a thick piece, begins at the least direct gap of 2.12 eV.", "Some polarisation reaches 1 per μm at 2.23 eV, but from 2.71 to 3.33 eV none does, and only at 3.47 eV do they all. By axis, it is first reached at 3.43 eV along a, 2.23 eV along b and 3.47 eV along c. In between, the strongest absorption falls back to 0.59 per μm, at 3.25 eV.", "Up to 9 eV, the mean ε₂, smoothed, has peaks of 7.2 at 4.3 eV and 6.6 at 8.5 eV.", "The mean index rises by 0.1036 from 656 to 486 nm, for an Abbe number of 14.4, which doesn't count, since the crystal absorbs at or near those wavelengths.", "Sunlight (AM1.5G) offers 15.1 mA/cm² above the band gap of 1.98 eV, of which a film 500 nm thick on a mirror, with no reflection at its front, absorbs 6.1 by direct transitions. With only the radiative loss of a perfect absorber with that gap, a film's efficiency would be 9.3%.", "A weaker band lies below the main absorption, and the onset at 1 per μm may be either's."]}, "run_times": {"this_property": ["HSE06 single point with band energies (16 atoms, 40 k-points, bands at 2 k-points): 41 s on 16 vCPUs (AMD EPYC).", "r²SCAN single point with independent-particle optics, 2 runs (16 atoms, 48 k-points): 24 s (1 k-point for the optics, 44 empty bands) and 6.8 min (90 empty bands) on 4 vCPUs (AMD EPYC).", "Together these used 40 vCPU-minutes."]}}